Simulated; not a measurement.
{"property": "binding energies and charge levels of a defect pair", "host": "zinc-blende GaAs", "formula": "GaAs", "space_group": "F-43m", "defect": "Sn on a site of Ga next to Te on a site of As", "symbol": "Sn_Ga–Te_As", "method": "The defects' values and the gaps are calculated by DFT, and not measured. The main ones are the hybrid HSE06's, with r²SCAN's beside them where those were obtained. The program is the DFT code, a plane-wave PAW code, at 420 eV, with one mean-value k-point in each supercell. In every functional the cell is held at r²SCAN's lattice, and the host's sites and the distances between them are r²SCAN's. At each charge r²SCAN relaxed many starts in the small cell (sites, bonds made or broken, spins and random moves), and the best of those in the main cell. HSE06 then relaxed the best few at the charges that might be stable, with further starts where a carrier might settle on one atom. In the main cell the lowest states' energies add r²SCAN's change from that k-point to a 2×2×2 mesh. Charged cells have Kumagai and Oba's correction (Phys. Rev. B 89, 195205), by our own code, with the static permittivity. Band edges are the perfect crystal's in the same functional, a hybrid's from a coarse mesh plus r²SCAN's change to a fine one, and they aren't shifted to the measured gap. As a check of the size, r²SCAN's lowest structures were relaxed again in the large cell. There is no spin–orbit coupling, dispersion term or vibrational energy. Each run's spin is collinear and fixed. Open shells with no net spin were tried only on dangling bonds in a covalent crystal, or where some moments had turned over by themselves. Holes on separate anions were mostly tried only with parallel spins, so their net spin is undecided.", "known_error": "Against 60 measured levels of pairs, most of them in Si and none a deep one in an oxide, this method's HSE06 missed by 0.09 eV on average and by at most 0.42, so close levels or spins may be in the wrong order, and 14 of the 60 came out metastable or at or beyond a band's edge. Against 18 measured binding energies HSE06 missed by 0.21 eV on average and by at most 0.74, nearly always binding too strongly. Other functionals' values weren't checked against measurements. Levels in wide-gap oxides and nitrides are probably less sure, since they move with the share of exact exchange. The large cell moved about 95% of r²SCAN's levels and bindings by 0.09 eV or less, though it tends to move a layered host's further. Searching 61 defects again, with three times the random moves, found a lower state in HSE06 for 5 of them, by 0.2 to 0.5 eV, and at 7 of 183 stable charges.", "definitions": "The two parts are nearest neighbours of their kinds of site, and an interstitial lies beside its partner or on an atom beside it. A binding energy is the separate parts' energy less the pair's, so it's positive where they attract. At a fixed charge the parts share it in the cheapest way that their counted states allow, which may leave a hole (h⁺) or an electron (e⁻) to the crystal. At a given Fermi level each has its own stable charge, and electrons come and go at that level. A neutral defect is the lowest of its neutral state and its charged ones with their carriers given to the crystal, at the band's edge or self-trapped. Each charge has the lowest sites, shape and spin that were found for it, so a level may join states on unlike sites. Levels are thermodynamic. Stable charges, structures and unlabelled values are HSE06's. A level at or just beyond an edge is of a localised state, and may lie inside the real gap, above all where HSE06's is too narrow. Another functional's values are for the same charges, from its own valence band, and may lie outside its own gap. They're left out where no such state was obtained in it, or its lowest isn't counted. A state isn't counted if a carrier has over 30% of its weight spread on the far half of the atoms, so shallow, hydrogen-like levels are missing, and such a donor or acceptor shows as charged across the gap. Nor is one in which the host breaks down at an extreme charge, by joining its anions with more holes than the parts bring or by further atoms leaving their sites, though most that have a milder charge's shape do count, as do most pairs with v_O at +2. Such states weren't searched in full. A state's energy is its cell's less the perfect cell's, with its electrons exchanged at the valence band's top and no reservoir for its atoms. Its nearest atoms are in Å from its middle. An atom's moment is the spin in its share of the cell, which can be a neighbour's dangling bond's. A small v is a vacancy.", "notes_with_values_in_HSE06_unless_they_name_another_method": [], "band_gap_eV": {"HSE06": 1.35, "r2SCAN": 0.96}, "binding_energies": {"at_fixed_charge": [{"reaction": "Sn_Ga(+1) + Te_As(+1) → Sn_Ga–Te_As(+2)", "binding_eV": {"HSE06": -0.48, "r2SCAN": -0.47, "r2SCAN_in_the_large_cell": -0.47}}, {"reaction": "Sn_Ga(+1) + Te_As(+1) + 2 e⁻ → Sn_Ga–Te_As(0)", "binding_eV": {"HSE06": -0.07}}], "by_fermi_level_in_HSE06": [{"fermi_level": "the valence band's top", "reaction": "Sn_Ga(+1) + Te_As(+1) → Sn_Ga–Te_As(+2)", "binding_eV": {"HSE06": -0.48}}, {"fermi_level": "mid-gap", "reaction": "Sn_Ga(+1) + Te_As(+1) → Sn_Ga–Te_As(+2)", "binding_eV": {"HSE06": -0.48}}, {"fermi_level": "the conduction band's bottom", "reaction": "Sn_Ga(+1) + Te_As(+1) + 2 e⁻ → Sn_Ga–Te_As(0)", "binding_eV": {"HSE06": -0.07}}], "between_neutral_defects_in_HSE06": {"binding_eV": {"HSE06": -0.07}, "with_their_carriers_in_the_crystal": ["Sn_Ga(+1)", "Te_As(+1)"]}, "further_apart_in_r2SCAN": {"charge": 2, "about": "Some pairings beyond nearest neighbours, on the nearest pair's kinds of site, each relaxed once at its spin, with no search. A negative energy means that it's bound more strongly.", "pairings": [{"sites_apart_Å": 4.7, "energy_above_the_nearest_pair_eV": {"r2SCAN": -0.24}}]}}, "stable_charges_in_HSE06": [2, 0], "charge_transition_levels": [{"transition": "(+2/0)", "above_valence_band_eV": {"HSE06": 1.14, "r2SCAN": 0.93, "r2SCAN_in_the_large_cell": 0.93}, "below_conduction_band_in_HSE06_eV": 0.21}], "levels_of_metastable_charges_between": [{"transition": "(+2/+1)", "above_valence_band_eV": {"HSE06": 1.32, "r2SCAN": 1.04}, "below_conduction_band_in_HSE06_eV": 0.03}, {"transition": "(+1/0)", "above_valence_band_eV": {"HSE06": 0.96, "r2SCAN": 0.81}, "below_conduction_band_in_HSE06_eV": 0.39}], "parts_alone": {"Sn_Ga": {"stable_charges_in_HSE06": [1], "charge_transition_levels": []}, "Te_As": {"stable_charges_in_HSE06": [1], "charge_transition_levels": []}}, "states": [{"method": "HSE06, with r²SCAN's change to the finer mesh in its energy", "charge": 2, "stable_for_fermi_levels_eV": [0.0, 1.14], "net_spin_μB": 0, "structure": "One Sn lies on a 4-fold site of Ga, with 3 As at 2.57 Å and 1 Te at 2.79 Å. One Te lies on a 4-fold site of As, with 3 Ga at 2.70 Å and 1 Sn at 2.79 Å. Those two atoms are 2.79 Å apart.", "energy_eV": {"HSE06": -4371.465}, "of_which_Kumagai_Oba_correction_eV": 0.464, "nearest_atoms": ["Sn -0.81 0.81 0.80", "Te 0.81 -0.81 -0.80", "As 0.84 2.20 2.21", "As -2.20 -0.84 2.21", "As -2.21 2.21 -0.84", "Ga 2.32 -2.32 0.84", "Ga 2.32 0.84 -2.32", "Ga -0.84 -2.32 -2.32"]}, {"method": "HSE06, with r²SCAN's change to the finer mesh in its energy", "charge": 1, "stable_for_fermi_levels_eV": null, "net_spin_μB": 1, "structure": "One Sn lies on a 4-fold site of Ga, with 3 As at 2.62 to 2.63 Å and 1 Te at 2.93 Å. One Te lies 0.40 Å from a 4-fold site of As, with 3 Ga at 2.64 to 2.65 Å and 1 Sn at 2.93 Å. Those two atoms are 2.93 Å apart. Its largest moments, in μB, are 0.20 on Sn, 0.19 on Te, 0.11 on As and 0.10 on As.", "energy_eV": {"HSE06": -4370.142}, "of_which_Kumagai_Oba_correction_eV": 0.147}, {"method": "HSE06, with r²SCAN's change to the finer mesh in its energy", "charge": 0, "stable_for_fermi_levels_eV": [1.14, 1.35], "net_spin_μB": 0, "structure": "One Sn lies between the sites, with 3 As at 2.62 Å and 3 Ga at 3.09 Å. One Te lies on a 4-fold site of As, with 3 Ga at 2.64 Å. A 4-fold site of Ga is empty, 1.36 Å from the Sn and 2.22 Å from the Te. Those two atoms are 3.59 Å apart.", "energy_eV": {"HSE06": -4369.18}, "of_which_Kumagai_Oba_correction_eV": 0, "nearest_atoms": ["Sn 0.95 -0.95 0.95", "Te -1.12 1.12 -1.12", "As 1.68 -1.68 -1.46", "As -1.46 -1.68 1.68", "As 1.68 1.46 1.68", "Ga -2.73 2.73 0.22", "Ga -2.73 -0.22 -2.73", "Ga 0.22 2.73 -2.73", "Ga 3.05 -0.10 3.05", "Ga 0.10 -3.05 3.05", "Ga 3.05 -3.05 0.10"], "next_state_found": {"method": "HSE06", "higher_by_eV": {"HSE06": 0.3}, "net_spin_μB": 0, "structure": "One Sn lies 0.31 Å from a 4-fold site of Ga, with 3 As at 2.67 to 2.68 Å and 1 Te at 3.21 Å. One Te lies between the sites, with 3 Ga at 2.60 Å, 1 Sn at 3.21 Å and 2 As at 3.35 Å. A 4-fold site of As is empty, 2.15 Å from the Sn and 1.06 Å from the Te. Those two atoms are 3.21 Å apart."}}], "search": {"charges_tried": [-2, -1, 0, 1, 2, 3, 4], "r2SCAN_relaxations_in_the_small_cell": 331, "r2SCAN_relaxations_in_the_main_cell": 29, "HSE06_relaxations": 10}, "host_crystal": {"lattice": "relaxed in r²SCAN", "primitive_cell_Å": ["2.8335 -2.8335 0.0000", "-2.8335 0.0000 -2.8333", "2.8335 2.8335 0.0000"], "atoms_Å": ["Ga 0.0000 0.0000 0.0000", "As 1.4167 -1.4167 -1.4167"], "static_permittivity_in_r2SCAN_xx_yy_zz": [13.6, 13.6, 13.6], "supercells": {"small": {"atoms": 64, "nearest_image_Å": 11.3}, "main": {"atoms": 216, "nearest_image_Å": 17.0, "matrix": [[3, 6, 3], [3, 0, 3], [3, 0, -3]], "k_point": [0.23, -0.23, -0.25]}, "large": {"atoms": 440, "nearest_image_Å": 23.7}}}, "run_times": ["search of many r²SCAN relaxations, four at a time, in the small cell, 11 runs (64 atoms): 661 to 2,554 s each on 16 vCPUs (AMD EPYC).", "r²SCAN relaxation, in the main cell: 72 s on 32 vCPUs (AMD EPYC).", "r²SCAN relaxation, in the main cell, 30 runs: 7 to 15 s each on one H100.", "HSE06 band edges, in the primitive cell (2 atoms): 15 s on 32 vCPUs (AMD EPYC).", "r²SCAN band edges, in the primitive cell, 2 runs (2 atoms): 6 to 25 s each on 32 vCPUs (AMD EPYC).", "HSE06 relaxation, in the main cell, 11 runs: 16 to 55 s each on one H100.", "r²SCAN single point, in the main cell on 2×2×2 k-points: 273 s on 32 vCPUs (AMD EPYC).", "r²SCAN single point, in the main cell on 2×2×2 k-points, 16 runs: 10 to 23 s each on one H100.", "r²SCAN single point, in the main cell, 4 runs: 5 to 8 s each on one H100.", "r²SCAN relaxation, in the large cell, 3 runs: 14 to 18 s each on one H100."]}